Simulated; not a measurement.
{"formula": "Ba6Y2W3O18", "space_group": "R-3m", "property": "spin–orbit splittings at the band edges", "method": {"name": "r²SCAN with spin–orbit coupling", "program": "dft", "known_error": "In our tests on 11 semiconductors with no atom heavier than tellurium, r²SCAN's split-off energies were typically 5% under the measured ones (in Carrier and Wei, arXiv:cond-mat/0403409), while its gaps are usually too narrow, and its spin splittings have had only one test against measurement (Sakano et al., arXiv:1205.3005)."}, "notes": ["The bands, and so the gap, were made self-consistent with spin–orbit coupling, with no atom moved.", "The crystal has an inversion, which with time reversal keeps every level twofold, so no band's spins are split.", "Coordinates of k are in the reciprocal axes of the conventional cell.", "The remaining notes are on the crystal's structure and ground state.", "In a wide-gap oxide of Ti, V, Nb, Ta, Mo or W, the gap in r²SCAN is typically 0 to 15% below the measured edge of absorption, by our tests."], "structure": {"cell": {"a": 5.894, "c": 42.906}, "sites": [["Ba", "6c", 0, 0, 0.0884], ["Ba", "6c", 0, 0, 0.1872], ["Ba", "6c", 0, 0, 0.3639], ["Y", "6c", 0, 0, 0.2752], ["W", "3a", 0, 0, 0], ["W", "6c", 0, 0, 0.4491], ["O", "18h", 0.1531, 0.8469, 0.4186], ["O", "18h", 0.1546, 0.8454, 0.9743], ["O", "18h", 0.1579, 0.8421, 0.5302]], "relaxed_in": "r²SCAN", "starting_structure": "a guess, made by putting other elements into another crystal's structure, and relaxing or resizing it with learned potentials"}, "values": {"r²SCAN_gap_without_the_coupling_eV": 3.13, "r²SCAN_gap_with_the_coupling_eV": 3.1, "valence_top_at": "Γ", "conduction_bottom_at": "zone-boundary point k = (0.5, 0, 0.5)", "valence_spin_splitting_meV": 0, "valence_spin_splitting_coefficient_α_eV_Å": 0, "conduction_spin_splitting_meV": 0, "conduction_spin_splitting_coefficient_α_eV_Å": 0}, "ground_state": {"method": "r²SCAN", "program": "dft", "energy_above_hull_meV_per_atom": 0, "magnetic_order": "none"}, "notes_on_the_results": {"notes": ["Without the coupling, neither edge is a threefold level that lies clear of the other bands, so no split-off energy is given."]}, "run_times": {"this_property": ["r²SCAN+SOC single point with band energies (29 atoms, 25 k-points, with a search for the band edges over many further k-points): 22 s on 16 vCPUs (AMD EPYC)."]}}